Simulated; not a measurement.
{"formula": "Rb2NpS4", "space_group": "I4/mmm", "property": "magnetic ordering temperature, exchange couplings and magnons", "method": {"name": "r²SCAN+rVV10 fit to collinear orders' energies, with a classical Monte Carlo", "program": "The DFT code and UppASD 6.0.2", "known_error": "Our tests had too few crystals with such spins to give its error."}, "notes": ["The couplings are from the energies of collinear orders, with the relaxed crystal held. 12 runs were made, in cells of up to 28 atoms. The k-meshes have 24 to 60 points.", "The Curie–Weiss temperature is much rougher than an ordering temperature, and can have the wrong sign where couplings compete.", "With the same couplings, quantum spins S would have mean-field and Curie–Weiss temperatures (S + 1)/S times as large as these classical ones.", "The remaining notes are on the crystal's structure and ground state.", "A partly filled 5f shell has several states in r²SCAN, and a calculation can end in one that is up to 0.1 eV per atom above the lowest, with another gap and another ranking of the magnetic orders.", "The ground state's moments on neptunium are the spins alone, without the orbital moments that spin–orbit coupling brings. The real moments on neptunium, and their order, may be quite different, or they may vanish.", "r²SCAN puts the filled 5f levels of neptunium too high and the empty ones too low, so the real gap may be much wider than r²SCAN's.", "The ground state's two gaps alone don't show whether spin–orbit coupling has inverted the bands.", "With spin–orbit coupling a gap in r²SCAN+rVV10 is usually too narrow, unless the bands are inverted, so it needn't be nearer the real one than the gap without.", "r²SCAN+rVV10 can choose the wrong magnetic order, or give one to a crystal that really has none."], "caution": "Some of these results are doubtful; see the notes after them.", "structure": {"cell": {"a": 5.129, "c": 16.317}, "sites": [["Rb", "4e", 0, 0, 0.3545], ["Np", "2a", 0, 0, 0], ["S", "4c", 0, 0.5, 0], ["S", "4e", 0, 0, 0.1497]], "relaxed_in": "r²SCAN+rVV10", "starting_structure": "a calculated one from the Alexandria database"}, "values": {"neel_temperature_K": null}, "ground_state": {"method": "r²SCAN+rVV10", "program": "dft", "energy_above_hull_meV_per_atom": 117, "magnetic_order": "antiferromagnetic"}, "notes_on_the_results": {"notes": ["Because of the f moments of Np, none of the figures below is given as a value.", "They are fitted to E = −Σ J e·e over pairs of unit vectors, so a positive J favours parallel spins. There are 3 couplings, out to 8.9 Å, which take in those of longer bonds. Of the couplings, 1 is too small to tell from none, and taken as none. The fit misses the energies by 0.42 meV per spin, where those energies span 20 meV per spin. So large a misfit could hide weak couplings that matter, so the results are rough. The spins are Np 1.0 μB, as their shares of the net moment when all are parallel. Spin–orbit coupling is left out, and the functional describes the f moments of Np badly, so what follows may be far from the truth.", "The chief couplings in meV, each with the first atom's number of such neighbours and how their spins lie: Np–Np −5.03 (4 at 5.13 Å, opposed), +0.75 (4 at 7.25 Å, parallel).", "All of one atom's couplings add up to: Np +23.1 meV. In such a sum each counts as positive where it favours this order. In the model, parallel spins lie 20 meV per spin above this order, with the structure held.", "In the model this order is stable against every small turn, so no spiral, canting or other order lies lower.", "In a classical Monte Carlo (UppASD) it orders at 40 K, against 89 K in mean field. In one direction its order has next to no stiffness, since its layers or chains are hardly coupled or since couplings cancel, and a lone layer or chain of such spins never quite orders. So the Monte Carlo's figure is only an estimate: the temperature at which the order spreads across the finite sample that was simulated, or across one of its layers. Whether and where the real crystal orders would depend on its anisotropy and on quantum fluctuations, which are left out. The Curie–Weiss temperature is −66 K for these classical spins.", "Magnons, by UppASD's linear spin-wave theory without anisotropy: their band is 52 meV wide, and long waves travel at 25 km/s in the fastest direction. The long waves' speed in the slowest direction couldn't be settled."]}, "run_times": {"this_property": ["r²SCAN+rVV10 single point, 10 runs (spin-polarised): from 21 s (14 atoms, 48 k-points) to 2.2 min (28 atoms, 36 k-points) on 16 vCPUs, summing to 12 min.", "r²SCAN+rVV10 single point, 2 runs (14 atoms, 50 k-points, spin-polarised): 81 s to 1.8 min each on 4 vCPUs (Intel Xeon).", "UppASD, classical Heisenberg Monte Carlo temperature scan with the model's ground state and spin waves (2 spins and 8 couplings per cell, supercells of some thousands of spins): 29 s on 16 vCPUs (AMD EPYC).", "Together these used 3.7 vCPU-hours."]}}